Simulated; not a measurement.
{"subject": "InAs with Be on 6.25% of the In sites (1.1×10²¹ cm⁻³)", "series": ["Dopants on 6.25% of the In sites of InAs (1.1×10²¹ cm⁻³)", "Be on In in InAs"], "host": {"name": "InAs", "space_group": "F-43m", "conventional_vectors_ang": {"a": [6.082, 0.0, 0.0], "b": [0.0, 6.082, 0.0], "c": [0.0, 0.0, 6.082]}, "about": "Its lattice was relaxed beforehand in our DFT code, with r²SCAN+rVV10.", "conduction_edge_at": "Γ", "valence_edge_at": "Γ"}, "cell": {"about": "One neutral dopant in a periodic cell with the undoped lattice, so the dopants form an ordered array, all of them substitutional, with no pairs, clusters or compensating defects. It doesn't show whether so much can be dissolved, or how much of it would be active in a real sample. In particular, one neutral dopant can't form a negative DX centre by taking another's electron.", "formula": "In15As16Be", "nearest_dopants_apart_ang": 10.5, "vectors_ang": [[-6.082, 6.082, 6.082], [6.082, -6.082, 6.082], [6.082, 6.082, -6.082]]}, "structure": {"method": "r²SCAN in VASP 6.6.1 (our patched build), on a k-mesh of 3×3×3, through Γ, with our own optimiser. PBEsol first relaxed 6 starts with no symmetry in a cell of 64 atoms: the dopant on its site, with its neighbours moved out or in, with a bond broken in either of two ways, and shaken. r²SCAN then relaxed the lowest few there, each with the symmetry that it nearly had, and the best once more with no symmetry and a bond stretched. The lowest, and up to three others that might be lower at this concentration, were then relaxed in this cell. A form with less symmetry is taken only if it's lower by about 0.03 eV. In r²SCAN, a dopant whose valence differs from the replaced atom's began with a moment, and unless one is given lost it, or was lower without it. A hybrid's own relaxation, which wasn't run, might trap a carrier that this leaves free.", "site": "In site, beside 4 As", "point_group": "-43m", "keeps_the_site's_symmetry": true, "dopant's_move_ang": 0.0, "bonds_ang": ["As 2.338", "As 2.338", "As 2.338", "As 2.338"], "the_replaced_atom's_bonds_ang": ["As 2.634", "As 2.634", "As 2.634", "As 2.634"], "atoms_near_the_dopant_ang": ["Be 0.000 0.000 0.000", "As 1.350 -1.350 -1.350", "As -1.350 1.350 -1.350", "As -1.350 -1.350 1.350", "As 1.350 1.350 1.350"]}, "lattice_strain": {"method": "r²SCAN in VASP 6.6.1 (our patched build): the doped cell's stress, less the undoped cell's and corrected for the plane waves' cutoff and the forces left on its atoms, over the host's stiffness. This is the strain that would free the cell, to first order, averaged over the dopant's orientations. It includes the free carriers' own effect. The bands below are at the undoped lattice, and the gap's further change is the undoped host's under this strain, in r²SCAN.", "known_error": "Against measured lattices, for 17 dopants in Si, Ge, diamond, GaAs, GaSb and two oxides, the median error in the strain over the dopants' density was 0.25 Å³, or 9%, with every sign right, which passed our check. In those oxides, Nb's in SrTiO₃ was 1% too large, and Sn's in In₂O₃ 37% too small. It has no layered host.", "mean_linear_strain_percent": -0.977, "linear_strain_over_the_dopants'_density_ang3": -8.8, "gap's_further_change_eV": 0.161}, "bands": {"method": "Each method is a self-consistent run in VASP 6.6.1 (our patched build) on the structure above, with a Gaussian smearing of 0.08 eV and no spin–orbit coupling. Our own script unfolds its orbitals by projecting them on the host's Bloch states. A doped cell's band edge is where most of the weight of the host's edge state has gone, so the dopant's own states may lie in the gap beyond it. Where the dopant splits degenerate states, an edge or valley is the mean of those that fold onto one k-point of the cell. Changes are from the same cell with no dopant, and an edge's own shift is against the mean potential at the cores of the host's atoms beyond the dopant's neighbours. A share on an atom is that of the weight within all the atoms' spheres. Carriers count as free where over half of their orbital (or 35%, if that gives a whole number of them) lies on the host's few states nearest the edge, or nearly all on its nearest dozen, and the edge itself holds some. Two filled orbitals that share one such state evenly count as one. The plane waves reach 330 eV, with the PAW files As_GW, Be_GW and In_d_GW. The undoped host's Fermi surface for that many carriers comes from fine k-meshes of its primitive cell, in the same method, at 0 K, and gives the rigid bands' values. The unfolded band's shift and slope at 4 pairs of k-points then give the values with the dopant, and those with the same carriers in a uniform background in its place. Those points lie away from the array's Bragg planes, on HSE06's surface for the nearest of 0.5, 1, 2 or 3 carriers in the cell. An ordered array also slows an orbital just by mixing in the host's states that it folds nearby, as a random alloy wouldn't. So the slope is divided by that which the same mixture of up to 14 of the nearest would have in the rigid bands. The Fermi level and the edges keep the array's repulsion between those states, except among nearly level ones, whose mean is taken. The optical mass is ne²/ε₀ωp², with ωp unscreened, so a measured plasma edge lies lower by about √ε∞. It has no enhancement by phonons. None of these functionals has the carriers' dynamical screening, which narrows a real doped crystal's gap, and only the hybrid has part of their exchange. The absorption edge is the lowest vertical transition that the carriers don't block, whether or not it's allowed, with no excitons or band tails. The band that holds no carriers is taken to shift as its edge does. The array folds host states near the valence edge onto each other, and the dopant's self-consistent potential mixes them. The scattering potential is the root-mean-square matrix element between those that first become nearly level, about 0.26 eV from the edge and 0.73 Å⁻¹ apart, times the cell's volume. Where a second band is nearly level at the same wavevector, the mean includes the element with it too, which may be zero by symmetry. In the Born approximation the rate of scattering between them goes as its square. It isn't a mobility, and says nothing of scattering between other states. It's left out where the dopant mixes them strongly with further levels.", "known_error": "The masses missed our check against measured plasma energies: for 10 pairs of host and dopant, HSE06's median error was 32%, and the meta-GGAs' 19 to 34%. In HSE06, Mo in In₂O₃ got no mass, and counts as a miss. P in Ge was within 1%, Sn in In₂O₃ about 10% too light, C in GaAs 45% too heavy, and Nb in SrTiO₃ 65% too light. Two labs' masses for Al in ZnO themselves differ by a factor of 1.8. The rise of the absorption edge, or of the Fermi level over the valence edge, missed our check: for 10 donors in oxides and GaN, HSE06's was always above the measured one, by a median of 0.24 eV, or 82%, and the meta-GGAs' by 0.23 to 0.29 eV. It had the right order in 39 of the 41 pairs of one lab's samples that differ by over 0.05 eV. The gap's narrowing by carriers missed our check: for Si in β-Ga₂O₃ and Zn in GaAs, HSE06 gave only about 12% of that inferred from measurements, and the meta-GGAs about 5%. In our tests on F in ZnO and Al in Si, a cutoff of 620 eV with finer grids moved the meta-GGAs' change of gap, Fermi level and mass by at most 1%. For Al in 54 atoms of Si, a finer k-mesh moved HSE06's by 3%, 1% and under 1%. The array's shape matters. For 147 dopants in two shapes of cell, scaled to one concentration, r²SCAN's change of gap differed by a median of 0.012 eV (28% of it), and for one in ten by over 0.04 eV, or more than its own size. Between two shapes of cell, for 120 donors and acceptors in r²SCAN, the dopant's effect on the Fermi level differed by a median of 0.006 eV (2% of its depth), and for one in ten by over 0.04 eV (9%). Its effect on the mass differed by under 4% of the mass for nine in ten. ", "HSE06, a screened hybrid": {"k_mesh": "2×2×2, shifted off Γ", "spin": "It was run without spin.", "outcome": "Each dopant gives 1 free hole to the host's valence band, or 1.1×10²¹ cm⁻³.", "undoped_gap_eV": 0.377, "gap_change_eV": 0.032, "conduction_edge": {"shift_eV": 0.123, "weight_kept_percent": 99, "on_the_dopant_percent": 2.2}, "valence_edge": {"shift_eV": 0.09, "weight_kept_percent": 96, "on_the_dopant_percent": 0.7}, "free_holes": {"with_the_dopant": {"fermi_level_below_the_valence_edge_eV": 0.288, "fermi_level_below_the_conduction_edge_eV": 0.698, "absorption_edge's_rise_eV": 0.585, "optical_mass_in_electron_masses": 0.484, "unscreened_plasma_energy_eV": 1.78}, "undoped_in_a_uniform_background": {"gap_change_eV": -0.011, "fermi_level_below_the_valence_edge_eV": 0.299, "absorption_edge's_rise_eV": 0.553, "optical_mass_in_electron_masses": 0.472, "unscreened_plasma_energy_eV": 1.8}, "undoped_with_rigid_bands": {"fermi_level_below_the_valence_edge_eV": 0.295, "absorption_edge's_rise_eV": 0.56, "optical_mass_in_electron_masses": 0.471, "unscreened_plasma_energy_eV": 1.8, "states_at_the_fermi_level_per_eV_cm3": 6e+21}}, "band_at_the_fermi_surface": {"slope_over_the_undoped_band's": 0.97, "at_each_pair_of_k_points": [0.98, 0.97, 0.97, 0.97], "with_only_the_seven_nearest_put_down_to_the_array": 0.97, "with_the_array's_own_slowing": 0.97, "weight_kept_percent": 96, "on_the_dopant_percent": 0.9, "mostly_in_its_shell": "p", "on_the_replaced_atom_when_undoped_percent": 1.7}, "scattering_potential_for_holes_eV_ang3": 12.0}, "r²SCAN, a meta-GGA": {"k_mesh": "6×6×6, shifted off Γ", "spin": "It was run without spin.", "outcome": "Each dopant gives 1 free hole to the host's valence band, or 1.1×10²¹ cm⁻³.", "gap_change_eV": 0.072, "conduction_edge": {"shift_eV": 0.126, "weight_kept_percent": 99, "on_the_dopant_percent": 2.1}, "valence_edge": {"shift_eV": 0.054, "weight_kept_percent": 96, "on_the_dopant_percent": 0.7}, "free_holes": {"with_the_dopant": {"fermi_level_below_the_valence_edge_eV": 0.27, "fermi_level_below_the_conduction_edge_eV": 0.47, "absorption_edge's_rise_eV": 0.604, "optical_mass_in_electron_masses": 0.511, "unscreened_plasma_energy_eV": 1.73}, "undoped_in_a_uniform_background": {"gap_change_eV": 0.021, "fermi_level_below_the_valence_edge_eV": 0.28, "absorption_edge's_rise_eV": 0.563, "optical_mass_in_electron_masses": 0.497, "unscreened_plasma_energy_eV": 1.76}, "undoped_with_rigid_bands": {"fermi_level_below_the_valence_edge_eV": 0.282, "absorption_edge's_rise_eV": 0.545, "optical_mass_in_electron_masses": 0.492, "unscreened_plasma_energy_eV": 1.77, "states_at_the_fermi_level_per_eV_cm3": 6.3e+21}, "rigid_bands'_change_with_spin_orbit_coupling": {"fermi_level's_depth_eV": 0.102, "optical_mass_percent": 21}}, "band_at_the_fermi_surface": {"slope_over_the_undoped_band's": 0.96, "at_each_pair_of_k_points": [0.97, 0.96, 0.96, 0.96], "with_only_the_seven_nearest_put_down_to_the_array": 0.96, "with_the_array's_own_slowing": 0.96, "weight_kept_percent": 96, "on_the_dopant_percent": 0.8, "mostly_in_its_shell": "p", "on_the_replaced_atom_when_undoped_percent": 1.7}, "scattering_potential_for_holes_eV_ang3": 10.0}, "TASK, a meta-GGA made for band gaps": {"k_mesh": "6×6×6, shifted off Γ", "spin": "It was run without spin.", "outcome": "Each dopant gives 1 free hole to the host's valence band, or 1.1×10²¹ cm⁻³.", "gap_change_eV": 0.065, "conduction_edge": {"shift_eV": 0.127, "weight_kept_percent": 99, "on_the_dopant_percent": 2.2}, "valence_edge": {"shift_eV": 0.062, "weight_kept_percent": 96, "on_the_dopant_percent": 0.6}, "free_holes": {"with_the_dopant": {"fermi_level_below_the_valence_edge_eV": 0.28, "fermi_level_below_the_conduction_edge_eV": 0.999, "absorption_edge's_rise_eV": 0.595, "optical_mass_in_electron_masses": 0.497, "unscreened_plasma_energy_eV": 1.76}, "undoped_in_a_uniform_background": {"gap_change_eV": 0.024, "fermi_level_below_the_valence_edge_eV": 0.29, "absorption_edge's_rise_eV": 0.563, "optical_mass_in_electron_masses": 0.483, "unscreened_plasma_energy_eV": 1.78}, "undoped_with_rigid_bands": {"fermi_level_below_the_valence_edge_eV": 0.292, "absorption_edge's_rise_eV": 0.542, "optical_mass_in_electron_masses": 0.478, "unscreened_plasma_energy_eV": 1.79, "states_at_the_fermi_level_per_eV_cm3": 6.1e+21}}, "band_at_the_fermi_surface": {"slope_over_the_undoped_band's": 0.96, "at_each_pair_of_k_points": [0.97, 0.96, 0.96, 0.96], "with_only_the_seven_nearest_put_down_to_the_array": 0.96, "with_the_array's_own_slowing": 0.96, "weight_kept_percent": 96, "on_the_dopant_percent": 0.8, "mostly_in_its_shell": "p", "on_the_replaced_atom_when_undoped_percent": 1.6}, "scattering_potential_for_holes_eV_ang3": 6.0}, "LAK, a meta-GGA made for gaps and bonding": {"k_mesh": "6×6×6, shifted off Γ", "spin": "It was run without spin.", "outcome": "Each dopant gives 1 free hole to the host's valence band, or 1.1×10²¹ cm⁻³.", "gap_change_eV": 0.03, "conduction_edge": {"shift_eV": 0.1, "weight_kept_percent": 100, "on_the_dopant_percent": 2.1}, "valence_edge": {"shift_eV": 0.07, "weight_kept_percent": 96, "on_the_dopant_percent": 0.8}, "free_holes": {"with_the_dopant": {"fermi_level_below_the_valence_edge_eV": 0.263, "fermi_level_below_the_conduction_edge_eV": 0.883, "absorption_edge's_rise_eV": 0.532, "optical_mass_in_electron_masses": 0.527, "unscreened_plasma_energy_eV": 1.71}, "undoped_in_a_uniform_background": {"gap_change_eV": 0.009, "fermi_level_below_the_valence_edge_eV": 0.271, "absorption_edge's_rise_eV": 0.519, "optical_mass_in_electron_masses": 0.514, "unscreened_plasma_energy_eV": 1.73}, "undoped_with_rigid_bands": {"fermi_level_below_the_valence_edge_eV": 0.273, "absorption_edge's_rise_eV": 0.511, "optical_mass_in_electron_masses": 0.509, "unscreened_plasma_energy_eV": 1.73, "states_at_the_fermi_level_per_eV_cm3": 6.5e+21}}, "band_at_the_fermi_surface": {"slope_over_the_undoped_band's": 0.97, "at_each_pair_of_k_points": [0.97, 0.97, 0.97, 0.97], "with_only_the_seven_nearest_put_down_to_the_array": 0.97, "with_the_array's_own_slowing": 0.96, "weight_kept_percent": 96, "on_the_dopant_percent": 0.9, "mostly_in_its_shell": "p", "on_the_replaced_atom_when_undoped_percent": 1.7}, "scattering_potential_for_holes_eV_ang3": 8.0}}, "run_times": ["PBEsol relaxation of a doped cell in VASP, 6 runs (64 atoms): 283 to 627 s each on 8 vCPUs (AMD EPYC, Intel Xeon).", "r²SCAN relaxation of a doped cell in VASP, 2 runs (64 atoms): 1,006 to 4,529 s each on 32 vCPUs (AMD EPYC).", "r²SCAN relaxation of a doped cell in VASP (32 atoms): 362 s on 8 vCPUs (AMD EPYC).", "r²SCAN bands of the doped cell in VASP (32 atoms): 559 s on 16 vCPUs (AMD EPYC).", "r²SCAN stress of the doped cell in VASP (32 atoms): 617 s on 16 vCPUs (AMD EPYC).", "r²SCAN stress of the undoped cell in VASP (32 atoms): 982 s on 16 vCPUs (AMD EPYC).", "r²SCAN bands of the undoped cell in VASP (32 atoms): 598 s on 16 vCPUs (AMD EPYC).", "r²SCAN bands of the undoped cell with carriers in a uniform background in VASP (32 atoms): 562 s on 16 vCPUs (AMD EPYC).", "TASK bands of the doped cell in VASP (32 atoms): 759 s on 16 vCPUs (AMD EPYC).", "TASK bands of the undoped cell in VASP (32 atoms): 572 s on 16 vCPUs (AMD EPYC).", "TASK bands of the undoped cell with carriers in a uniform background in VASP (32 atoms): 587 s on 16 vCPUs (AMD EPYC).", "LAK bands of the doped cell in VASP (32 atoms): 591 s on 16 vCPUs (AMD EPYC).", "LAK bands of the undoped cell in VASP (32 atoms): 793 s on 16 vCPUs (AMD EPYC).", "LAK bands of the undoped cell with carriers in a uniform background in VASP (32 atoms): 782 s on 16 vCPUs (AMD EPYC).", "HSE06 bands of the doped cell in VASP (32 atoms): 2,289 s on 32 vCPUs (Intel Xeon).", "HSE06 bands of the undoped cell in VASP (32 atoms): 1,558 s on 32 vCPUs (AMD EPYC).", "HSE06 bands of the undoped cell with carriers in a uniform background in VASP (32 atoms): 1,735 s on 32 vCPUs (AMD EPYC)."]}